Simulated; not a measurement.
{"formula": "MgVO2", "space_group": "R-3m", "property": "magnetic ground state among collinear orders", "method": {"name": "r²SCAN+U (U = 1 eV on V)", "program": "dft", "known_error": "On oxides and halides with a U in our tests, it told rightly whether a magnet has a net moment or is an antiferromagnet in 158 of 184, missed measured ordered moments by 0.3 μB on average, and gave an order to 10 of 11 that really have none."}, "notes": ["The moments are spins alone, and a site's is that within a sphere whose radius is about 0.4 of its atom's shortest bond.", "In our tests on oxides, the gap in r²SCAN with a U missed measured ones by 0.5 eV on average, and was about as often too wide as too narrow."], "caution": "Some of these results are doubtful; see the notes after them.", "structure": {"cell": {"a": 2.988, "c": 14.992}, "sites": [["Mg", "3a", 0, 0, 0], ["V", "3b", 0, 0, 0.5], ["O", "6c", 0, 0, 0.2543]], "relaxed_in": "r²SCAN+U (U = 1 eV on V)", "starting_structure": "a calculated one from the Open Quantum Materials Database"}, "values": {"magnetic_order": "antiferromagnetic", "kind_of_order_is_decided_in_this_method": true, "net_moment_μB_per_formula_unit": 0.0, "site_moments_μB": {"V": [2.18, -2.18]}, "list_of_orders": [{"order": "spins opposed in 2/3 of the V–V pairs at 3.04 Å, 2/3 at 5.23 Å and 1/3 at 5.27 Å", "energy_meV_per_magnetic_atom": -216}, {"order": "spins opposed in 2/3 of the V–V pairs at 3.04 Å, half at 5.23 Å and 1/3 at 5.27 Å", "energy_meV_per_magnetic_atom": -216}, {"order": "the ground state's order (spins opposed in 2/3 of the V–V pairs at 3.04 Å, 1/3 at 5.23 Å and 1/3 at 5.27 Å)", "energy_meV_per_magnetic_atom": -216}, {"order": "spins opposed in 2/3 of the V–V pairs at 3.04 Å, 1/3 at 5.23 Å and 2/3 at 5.27 Å", "energy_meV_per_magnetic_atom": -213}, {"order": "parallel spins", "energy_meV_per_magnetic_atom": 0}]}, "ground_state": {"method": "r²SCAN+U", "program": "dft", "energy_above_hull_meV_per_atom": 0}, "notes_on_the_results": {"notes": ["By their coarse meshes of k-points, the list's energies can be several meV off.", "The lowest calculated mixture of competing phases rests on the fitted energy of V, with which that metal's compounds are usually off by 0.1 eV for each of its atoms, and seldom by over 0.3. Alloys and other metal-rich compounds of V are left out in r²SCAN+U, and one of them might lower the mixture.", "Spins are opposed in 2/3 of the V–V pairs at 2.99 Å. The spins form (110) layers 1.5 Å apart, two up and two down.", "This is the lowest state found from ten collinear starts. The list's distances and energies, per V, are from rougher runs with fewer k-points, on the structure relaxed from parallel spins. With the two compared states relaxed and with the full k-points, this state lies 256 meV per V below parallel spins. The order that is lowest in the list has no final run to set against this one, so the pattern of the opposed spins is in doubt. The list leaves out further states, from −212 up.", "By our own fit to the orders' energies, the V–V pairs at 3.04 Å favour opposed spins, yet this order has 1/3 of them parallel. So a non-collinear order, which this search leaves out, is likely to be lower on the undistorted crystal, although this order's distortion can make up for that.", "In its magnetic order, a distortion strains the crystal by up to 0.5% and shifts atoms by up to 0.05 Å, which is averaged out in the structure that is given. Before that averaging, V has 6 O (2 at 2.15, 2 at 2.17 and 2 at 2.19 Å)."]}}